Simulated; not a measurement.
{"formula": "NaNO", "space_group": "P2_1/c", "property": "point defect", "of": {"defect": "Cl on O's site", "site": ["O", "4e", 0.0271, 0.1526, 0.8626]}, "method": {"name": "r²SCAN supercell at one k-point, searched from several starting structures in PBEsol, corrected for its size, and set against HSE06's band edges", "program": "VASP 6.6.1, with our DFT code for the band edges and the permittivity, and pydefect 0.10.1 for the correction"}, "notes": ["Charges from +1 to −1 were calculated, in a supercell of 96 atoms whose images lie 11.0 Å apart. There, at one mean-value k-point, away from Γ, VASP relaxed eleven defect structures with PBEsol, and then, with r²SCAN, the best at each charge that the defect held. A relaxation stops, often at its first step in the second functional, once it is predicted to gain under 4 meV more in the first or 8 meV in the second, and that gain is counted. One that runs out of steps may have up to 50 meV left. The size correction (after Kumagai and Oba) uses a static permittivity of 5.4 to 9.2 by axis. Of two sites it is on the one that is lowest at a charge of +1, by 0.12 eV in PBEsol. Its other charges were started only there, and on another site its levels may differ.", "The remaining notes are on the crystal's structure and ground state.", "The gap in r²SCAN is typically 20 to 30% too narrow, by our tests."], "caution": "Some of these results are doubtful; see the notes after them.", "structure": {"cell": {"a": 5.087, "b": 9.138, "c": 6.034, "beta": 98.73}, "sites": [["Na", "4e", 0.1808, 0.0644, 0.2811], ["Na", "4e", 0.2886, 0.7487, 0.9356], ["N", "4e", 0.2837, 0.1715, 0.8435], ["N", "4e", 0.4043, 0.0716, 0.7528], ["O", "4e", 0.0271, 0.1526, 0.8626], ["O", "4e", 0.2704, 0.5495, 0.1783]], "relaxed_in": "r²SCAN", "starting_structure": "a calculated one from the Open Quantum Materials Database"}, "values": {"host_band_gap_eV": 4.89, "stable_charges": [1, 0, -1], "transition_levels": [{"charges": "+1/0", "above_valence_band_eV": 1.43, "below_conduction_band_eV": 3.46}, {"charges": "0/-1", "above_valence_band_eV": 2.81, "below_conduction_band_eV": 2.09}], "formation_energy_with_fermi_level_at_valence_band_top_eV": {"+1": 0.97, "0": 2.4, "-1": 5.21}, "formation_energy_with_fermi_level_in_mid_gap_eV": 2.4, "growth_for_these_energies": {"chemical_potentials_from_elements_at_0_K_eV": {"Cl": -2.78, "O": -1.24}, "in_equilibrium_with": ["the phases into which the crystal would decompose, in its place", "solid Na₂O from the Materials Project", "solid Na₃NO₄ from the Materials Project", "solid NaCl from the Materials Project"]}, "unpaired_electrons": {"+1": 0, "0": 1, "-1": 0}, "capture_of_a_carrier": {"charge_before": -1, "captures": "hole", "zero_phonon_line_eV": 2.81, "relaxation_energy_eV": 1.32, "mean_phonon_energy_meV": 63, "huang_rhys_factor": 20.9, "classical_barrier_to_nonradiative_capture_eV": 0.42, "emission_peak_if_radiative_eV": 1.49, "emission_width_at_300_K_eV": 0.74}}, "ground_state": {"method": "r²SCAN", "program": "our DFT code", "energy_above_hull_meV_per_atom": 72, "magnetic_order": "none"}, "notes_on_the_results": {"notes": ["Aligned by the mean electrostatic potential, HSE06's valence-band top lies 0.60 eV below r²SCAN's, and its conduction-band bottom 0.52 eV above r²SCAN's, whose gap is 3.77 eV with the supercell's settings. Unless it is said below, a deep level stays put while those edges move, so its depth changes by that edge's shift.", "At a charge of +1, it has 5 Na at 2.54 to 2.76 Å, 2 N at 2.71 to 2.83 Å and 1 O at 3.03 Å, where O had 2 N at 1.34 to 2.25 Å, 5 Na at 2.34 to 2.77 Å and 1 O at 2.57 Å, and lies 0.3 Å off the site, and one N atom has moved 1.6 Å away from the defect's site. At a charge of 0, with one unpaired electron and 53% of the atoms' spin on one N, it has 5 Na at 2.51 to 2.73 Å, 2 N at 2.70 to 2.98 Å and 1 O at 3.02 Å, where O had 2 N at 1.34 to 2.25 Å, 5 Na at 2.34 to 2.77 Å and 1 O at 2.57 Å, and lies 0.3 Å off the site, and one N atom has moved 1.5 Å away from the defect's site. At a charge of −1, it has 5 Na at 2.48 to 2.76 Å and 2 N at 2.83 to 2.97 Å, where O had 2 N at 1.34 to 2.25 Å and 5 Na at 2.34 to 2.77 Å, and lies 0.3 Å off the site, and one N atom has moved 1.6 Å away from the defect's site.", "By these energies the crystal can't form from N₂ and O₂ at 1000 K and 1 bar (−1.03 eV for N and −1.10 eV for O), so, of the growths that its competing phases allow, the one that needs the least of those gases is taken, whether or not it is the best. These energies put the crystal 68 meV per atom above its competing phases of other formulas, so it is taken as level with them, which narrows the chemical potentials' range or fixes them.", "At a charge of −1 the defect can capture a hole from the valence-band top, which frees 2.81 eV. The atoms then move, by 4.1 amu^½ Å in mass-weighted distance, and give 1.32 eV to phonons, so the emission peaks at 1.49 eV. Of that relaxation, 0.42 eV is the correction for the cell's size, mostly for the ions' polarisation beyond it. The motion and its forces are only those within the cell. By the forces that set off that motion, the phonons' mean energy is 63 meV, and so the Huang–Rhys factor is 21. That makes the band 0.68 eV wide at half its height in the cold, and 0.74 eV at 300 K. The two states' parabolas cross 0.42 eV up, which is the classical barrier to capture without light. Any error in HSE06's gap passes into these energies. Stiff modes rule the phonons' mean energy, so the Huang–Rhys factor is a lower bound. The hole is taken from its band's edge, though by this method it first traps itself in this crystal, by 1.04 eV, which would lower the zero-phonon line by as much. In our tests in GaN, this method's emission peaks were 0.15 to 0.9 eV too low.", "No growth is in equilibrium with so unstable a crystal. Its own atoms' chemical potentials are on average 0.07 eV higher than those that are used, and one element's may be many times that, which would shift the formation energies, but not the levels.", "Only the nearest neighbours are listed, so longer bonds may be left out. HSE06 often makes so wide a gap too narrow, by a few tenths of an eV or, in the widest, by over 2 eV, so levels may lie further from one edge or both than is given, and one just inside the true gap may be missed. The edges' error also passes into the formation energies of charged states, and of those with a shallow or localised carrier."], "on_the_method": {"known_error": "Twenty donors' levels were 0.15 eV from measured ones on average, but the seven deeper than 0.1 eV were 0.4 off and the worst 1.4; formation energies were 0.5 eV off for Schottky and Frenkel pairs, nearly all in halides, and a like calculation of neutral oxygen vacancies was 0.8 eV off."}}, "run_times": {"this_property": ["Our DFT code, r²SCAN single point (24 atoms, 40 k-points): 12 s on 4 vCPUs (AMD EPYC).", "Our DFT code, HSE06 single point with band energies (24 atoms, 24 k-points, bands at 2 k-points): 62 s on 16 vCPUs (AMD EPYC).", "Our DFT code, r²SCAN single point with band energies (24 atoms, 84 k-points, bands at 4 k-points): 8 s on 16 vCPUs (AMD EPYC).", "Our DFT code, r²SCAN DFPT Γ-point phonons, permittivity and Born charges with their ground state (24 atoms, 40 k-points, further k-points of its own for the field's response): 38 s on 16 vCPUs (AMD EPYC).", "pydefect, finite-size charge corrections, 11 runs: 2 to 3 s each on 4 vCPUs (Intel Xeon), summing to 24 s.", "Its runs, timed or not, include those on the perfect crystal, and any on an element, but not those behind its hull of competing phases."]}}